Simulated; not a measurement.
{"formula": "LiBO2", "space_group": "P2_1/c", "property": "relaxed structure and ground state", "method": {"name": "rVV10", "program": "VASP 6.6.1", "in_general": "The crystal is relaxed with density functional theory in VASP, a plane-wave PAW code, using rVV10, a nonlocal van der Waals functional, with spin. DFT starts from a learned potential's guess (PET-MAD or PET-OMat) where that lies near the starting structure, and from the starting structure too where the guess goes far. A few collinear magnetic orders are tried wherever a moment survives, and the relaxation keeps the starting symmetry unless such an order lowers it. All this is at 0 K, for perfectly ordered crystals, without zero-point energy, spin–orbit coupling or a Hubbard U. VASP gives the energies, forces and stresses, and our own optimiser moves the atoms and the cell, with the stress corrected for the finite cutoff."}, "values": {"volume_Å3_per_atom": 9.32, "density_g_per_cm3": 2.22, "formation_energy_eV_per_atom": -2.524, "band_gap_eV": 5.38, "least_direct_gap_eV": 5.38, "magnetic_order": "none"}, "structure": {"cell": {"a": 5.853, "b": 4.396, "c": 6.4, "beta": 115.15}, "sites": [["Li", "4e", 0.0668, 0.2101, 0.1562], ["B", "4e", 0.3752, 0.6767, 0.2277], ["O", "4e", 0.1444, 0.7228, 0.6833], ["O", "4e", 0.4142, 0.1436, 0.7413]], "relaxed_in": "rVV10", "starting_structure": "a measured one from the Crystallography Open Database", "before_relaxation": {"space_group": "P2_1/c", "cell": {"a": 5.838, "b": 4.348, "c": 6.449, "beta": 115.12}, "sites": [["Li", "4e", 0.0678, 0.2131, 0.1563], ["B", "4e", 0.3767, 0.6735, 0.228], ["O", "4e", 0.1452, 0.7259, 0.6831], ["O", "4e", 0.4154, 0.145, 0.7408]]}}, "measured": ["Measured at an unlisted temperature: a = 5.838 Å, b = 4.348 Å, c = 6.449 Å and β = 115.12° (Zachariasen, Acta Crystallographica 17, 749, 1964; COD 2310701). The relaxed volume is 0.6% larger. In the measured cell, the relaxed fractional coordinates put every atom within 0.02 Å of its measured place."], "notes_on_the_results": {"notes": ["Relaxed LiBO₂: space group P2_1/c, 16 atoms in the primitive cell, 9.32 Å³ per atom, 2.22 g/cm³", "Neighbours: Li has 5 O (4 at 1.94 to 1.99 and 1 at 2.53 Å). B has 3 O (1 at 1.33, 1 at 1.41 and 1 at 1.42 Å). O1 has 1 B at 1.33 Å and 4 Li (3 at 1.94 to 1.99 and 1 at 2.53 Å). O2 has 2 B at 1.41 and 1.42 Å (132° apart) and 1 Li at 1.98 Å. The shortest Li–Li distance is 2.59 Å and Li–B 2.64 Å.", "Formation energy: −2.524 eV per atom, from bcc Li (space group Im-3m), α-rhombohedral B (space group R-3m) and O₂ molecules.", "Magnetism: no moments survive from a start with parallel spins.", "Band gap (rVV10): 5.38 eV, direct, at Γ."]}, "run_times": {"this_calculation": ["VASP, rVV10 single point, 2 runs (16 atoms): 28 s (36 k-points, spin-polarised, light settings) and 49 s (144 k-points) on 32 vCPUs (AMD EPYC).", "The learned potential PET-OMat, finite-difference Hessian to precondition DFT's relaxation (16 atoms): 9 s on 4 vCPUs (Intel Xeon).", "VASP, rVV10 relaxation (16 atoms, 36 k-points, 4 steps): 74 s on 32 vCPUs (AMD EPYC).", "VASP, rVV10 single point with band energies (16 atoms, 72 k-points, bands at 133 k-points): 59 s on 32 vCPUs (AMD EPYC).", "Together these used 1.9 vCPU-hours."]}}